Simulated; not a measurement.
{"formula": "CdTe", "space_group": "F-43m", "property": "phonon-limited carrier mobility", "of": {"carriers": "electrons"}, "method": {"name": "Iterated Boltzmann equation with all phonons and electron–phonon matrix elements in PBEsol at the structure given, dipoles and quadrupoles included, on bands that our own script fitted to HSE06's, with spin–orbit coupling in the bands but not in the permittivities", "program": "ABINIT 10.8.3, and our DFT code for HSE06's bands", "known_error": "It leaves out defects, dopants and two-phonon scattering, and in our tests on ten mobilities it gave 0.7 to 3.2 times the measured value, and typically 1.7 times."}, "notes": ["The remaining notes are on the crystal's structure and ground state.", "Without spin–orbit coupling, a narrow gap in r²SCAN+rVV10 of a compound of Sb, Te, Hg or Tl can be too wide as well as too narrow.", "With spin–orbit coupling a gap in r²SCAN+rVV10 is usually too narrow, so it needn't be nearer the real one than the gap without."], "caution": "Some of these results are doubtful; see the notes after them.", "structure": {"cell": {"a": 6.52}, "sites": [["Cd", "4a", 0, 0, 0], ["Te", "4c", 0.25, 0.25, 0.25]], "relaxed_in": "r²SCAN+rVV10", "starting_structure": "a measured one from the Crystallography Open Database"}, "values": {"drift_mobility_300K_cm2_per_V_s": 1600, "weighted_mobility_300K_cm2_per_V_s": 50, "diffusion_coefficient_300K_cm2_per_s": 41, "momentum_relaxation_time_300K_fs": 99, "acoustic_branches_share_of_resistance_to_nearest_5_percent": 0, "conductivity_mass_300K_in_electron_masses": 0.11, "density_of_states_mass_of_all_valleys_300K_in_electron_masses": 0.098, "effective_density_of_states_300K_1e19_per_cm3": 0.077, "modelled_seebeck_coefficient_at_1e18_per_cm3_300K_microvolt_per_K": -190, "modelled_highest_power_factor_300K_microwatt_per_cm_K2": 9.8, "electronic_permittivity": 7.3, "static_permittivity": 10.4, "highest_phonon_energy_meV": 20}, "measured": ["The measured electron mass is 0.096 mₑ, a polaron mass, which includes the coupling to phonons (quoted by Dremin et al., arXiv:cond-mat/0501516, 2005).", "The measured static permittivity is 10.31, extrapolated to 0 K, by low-frequency capacitance measurements (Strzalkowski et al., Applied Physics Letters, 1976).", "The measured electronic permittivity is 7.21, at 300 K (quoted by Skelton et al., arXiv:2005.00277, 2020).", "The measured electron mobility is 1050 cm²/(V s) (quoted on the web site oreilly.com).", "A static permittivity can change greatly with temperature where a phonon is soft.", "Defects scatter too, so a real sample's value tends to lie below a perfect crystal's."], "ground_state": {"method": "r²SCAN+rVV10", "program": "our DFT code", "energy_above_hull_meV_per_atom": 0, "magnetic_order": "none"}, "notes_on_the_results": {"notes": ["The electrons lie in one valley at Γ.", "The permittivities are PBEsol's, with its gap widened by 0.93 eV, as much as HSE06 widens it between PBEsol's edges. 1/ε∞ − 1/ε₀, together with the polar phonons' energy, sets how strongly those of long wavelength scatter. At shorter wavelengths the scattering keeps more of PBEsol's own screening.", "The Seebeck coefficient and the power factor are from a model with these carriers alone, in which the conductivity is a power of the energy, fitted to the Boltzmann equation's solution. The power factor is the highest within the doping that the model covers, at about 2 × 10¹⁸ per cm³. The model leaves out scattering by dopants, screening by their carriers, and phonon drag. In our tests on 19 samples of seven crystals, within the doping that it covers, it gave 0.3 to 1.4 times the measured Seebeck coefficients, and typically 0.8 times. It gave 1.2 to 6 times four measured power factors. With a third as many wavevectors the power factor is 10% higher.", "With PBEsol's own bands (conductivity mass 0.052 mₑ) and electronic permittivity (9.1), the mobility would be about 3.9 times as high. With a third as many wavevectors for the carriers, the mobility is 3% higher.", "PBEsol's direct gap at the edge is only 0.34 eV, so it mixes the valence and conduction states too much, which tends to make the mobility too high."]}, "run_times": {"this_property": ["ABINIT, PBEsol search for band valleys with its ground state (2 atoms, bands with spin–orbit coupling): 2.5 min on 32 vCPUs (AMD EPYC).", "ABINIT, PBEsol DFPT electron–phonon coupling with its ground state and iterative Boltzmann mobilities (2 atoms, 4×4×4 q-mesh, k-meshes up to 136×136×136 near the band edge, bands with spin–orbit coupling): 31 min on 32 vCPUs (AMD EPYC)."]}}